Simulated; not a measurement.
{"formula": "BaFe2(PO4)2", "space_group": "P1", "property": "refractive index and optical absorption", "method": {"name": "r²SCAN+U by independent particles, moved to HSE06's gap, without excitons, local fields, phonons or spin–orbit coupling", "program": "dft", "known_error": "We have no test on magnets, and in our tests on 54 other crystals with direct gaps over 1.2 eV, it missed the refractive index measured below the gap by 3% on average."}, "notes": ["In a magnet one shift for all transitions is crude, and those within an ion's own shell, which colour many such crystals, are missing.", "The onsets share the error of HSE06's gap. In our tests on 44 magnetic insulators of 3d metals, HSE06 missed the measured gap, mostly an edge of absorption, by 0.7 eV on average, and was usually too wide.", "The remaining notes are on the crystal's structure and ground state.", "In our tests on oxides, the gap in r²SCAN with a U missed measured ones by 0.5 eV on average, and was about as often too wide as too narrow.", "r²SCAN+U can choose the wrong magnetic order, or give one to a crystal that really has none.", "With a U, an order of the d orbitals can distort a crystal far more than it really does."], "values": {"refractive_index_at_long_wavelengths": 1.77, "electronic_permittivity": 3.15, "refractive_index_at_589_nm": 1.8, "refractive_index_at_589_nm_by_polarisation": {"nearly perpendicular to the ab plane": 1.78, "nearly perpendicular to the ac plane": 1.8, "at 3° from a": 1.83}, "birefringence_at_long_wavelengths": 0.039, "birefringence_at_589_nm": 0.051, "abbe_number": 39, "onset_of_direct_absorption_at_1_per_μm_eV": 3.73, "onset_above_band_gap_eV": 0.08, "onset_of_direct_absorption_at_10_per_μm_eV": 4.39, "direct_absorption_at_589_nm_per_μm": 0, "efficiency_of_an_ideal_solar_cell_0.5_μm_thick_by_direct_absorption_percent": 0.6}, "structure": {"cell": {"a": 4.882, "b": 4.887, "c": 8.27, "alpha": 73.25, "beta": 73.7, "gamma": 60.16}, "sites": [["Ba", "1a", 0, 0, 0], ["Fe", "1a", 0.1736, 0.1595, 0.4894], ["Fe", "1a", 0.8272, 0.8335, 0.5102], ["P", "1a", 0.4178, 0.4208, 0.7272], ["P", "1a", 0.5768, 0.5699, 0.2721], ["O", "1a", 0.1421, 0.4267, 0.6648], ["O", "1a", 0.2464, 0.8391, 0.335], ["O", "1a", 0.3631, 0.3589, 0.9209], ["O", "1a", 0.4231, 0.7505, 0.6581], ["O", "1a", 0.5653, 0.2433, 0.3321], ["O", "1a", 0.6503, 0.6386, 0.0785], ["O", "1a", 0.7421, 0.147, 0.6606], ["O", "1a", 0.8448, 0.5562, 0.3472]], "relaxed_in": "r²SCAN+U (U = 2.5 eV on Fe)", "starting_structure": "a calculated one from the Materials Project"}, "ground_state": {"method": "r²SCAN+U", "program": "dft", "energy_above_hull_meV_per_atom": 0, "magnetic_order": "antiferromagnetic"}, "notes_on_the_results": {"notes": ["Every transition is moved up by 0.56 eV, which makes the least direct gap 3.65 eV, as in HSE06. That is also its band gap.", "The transition across r²SCAN+U's least direct gap is weak: its Kane energy 2|p|²/m is 0.01 eV, as a mean over polarisations. No transition at that point up to 3.0 eV higher has a mean Kane energy of 1 eV.", "Some polarisation reaches 1 per μm at 3.65 eV, and each has done so by 4.85 eV. But they don't all reach it at once until 5.39 eV.", "Up to 11 eV, the mean ε₂, smoothed, has a peak of 0.59 at 4.1 eV.", "The remaining notes are on the crystal's structure and ground state.", "The crystal's relaxation began in space group R-3 with 13 atoms in the primitive cell, and didn't keep that symmetry."]}, "run_times": {"this_property": ["HSE06 single point (26 atoms, 16 k-points, spin-polarised): 6.1 min on 16 vCPUs (AMD EPYC).", "r²SCAN+U single point with independent-particle optics, 2 runs (26 atoms, 128 k-points, spin-polarised): 2.1 min (1 k-point for the optics, 70 empty bands) and 61 min (103 empty bands) on 16 vCPUs.", "Together these used 18 vCPU-hours."]}}